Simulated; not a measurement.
{"formula": "CaAu3Bi", "space_group": "Cmcm", "property": "orbital make-up of the electronic states", "method": {"name": "r²SCAN, with Löwdin's projections of the states", "program": "our DFT code", "known_error": "In our tests on 61 crystals, our DFT code and VASP agreed within 0.05 eV on a centre and 1 point on a share nine times in ten, but another choice of orbitals often changes a share by 10 to 60% of itself, and typically moves a centre by 0.1 eV, or by 0.3 for an early metal's d and 0.7 for a metal's p."}, "notes": ["Our DFT code projects the states on free atoms' orbitals, made orthogonal by Löwdin's method, and our own script averages over energy, so counts and shares are approximate.", "A shell's centre is the mean energy of the middle 80% of its filled states, over all its element's atoms, and its marks are the means around their 10% and 90% points. Its count includes its share of the bonds, so a formally empty shell has one too.", "Energies are from the Fermi level, and states are counted down to −12 eV, or −17 for Bi 6s and Bi 6p. A shell may have gaps between its marks, so its centre is a mean and needn't be a level. Weight in a distant band can pull a mark far out, and the centre too.", "Densities of states are of both spins, and are converged to about 5%, except beside narrow peaks and in dips. Those at the Fermi level are averaged over about 0.1 eV, so beside a steep edge they take in its tail.", "The rest of the states lies in shells that aren't named, such as most elements' outer s, or in no orbital, as between the atoms. Most metals' empty p shells aren't projected on, so their neighbours' counts and shares take in part of that weight.", "The empty d shell of Ca is projected on for the shares, and not for the counts.", "The d shell of Ca is wide enough to take in part of the neighbours' states, so its weight at the Fermi level can be too high.", "These states are calculated without spin–orbit coupling, which would split Au 5d and Bi 6p."], "values": {"filled_shells": {"Au 5d": {"electrons_per_atom": 9.8, "centre_eV": -4.44, "lower_mark_eV": -5.8, "upper_mark_eV": -3.0}, "Bi 6s": {"electrons_per_atom": 1.9, "centre_eV": -11.04, "lower_mark_eV": -12.6, "upper_mark_eV": -4.0}, "Bi 6p": {"electrons_per_atom": 3.3, "centre_eV": -3.43, "lower_mark_eV": -6.6, "upper_mark_eV": -0.5}}, "states_at_the_fermi_level_per_eV_per_atom": 0.43, "mean_states_per_eV_per_atom_in_ranges_from_the_fermi_level": {"−1.5 to 0 eV": 0.36, "−0.3 to 0 eV": 0.44, "0 to 0.3 eV": 0.39, "0 to 1.5 eV": 0.36}, "shares_at_the_fermi_level_percent": {"Bi 6p": 33, "Ca 3d": 18, "Au 5d": 11, "Bi 6s": 1, "the rest": 37}, "states_at_the_fermi_level_per_eV_per_atom_of_its_element": {"Ca 3d": 0.38, "Au 5d": 0.082, "Bi 6s": 0.018, "Bi 6p": 0.71}}, "structure": {"cell": {"a": 3.706, "b": 28.177, "c": 4.489}, "sites": [["Ca", "4c", 0, 0.0741, 0.25], ["Au", "4c", 0, 0.3787, 0.25], ["Au", "4c", 0, 0.4735, 0.25], ["Au", "4c", 0, 0.6818, 0.25], ["Bi", "4c", 0, 0.7925, 0.25]], "relaxed_in": "r²SCAN", "starting_structure": "a calculated one from the Alexandria database"}, "ground_state": {"method": "r²SCAN", "program": "our DFT code", "energy_above_hull_meV_per_atom": 81, "magnetic_order": "none"}, "notes_on_the_results": {"notes": ["Within 1.5 eV of the Fermi level the density of states, per eV and atom and averaged over about 0.1 eV, is highest (0.45) at −0.10 eV. Within 1.5 eV of the Fermi level it is lowest (0.27) at −1.15 eV."]}, "run_times": {"this_property": ["Our DFT code, r²SCAN single point with density of states, 2 runs (10 atoms, 800 k-points, 4,860-point k-mesh for the density of states): 57 s to 4.5 min each on 16 vCPUs.", "Of these, the runs added for the analysis of the shells (methods run: r²SCAN) used 15 vCPU-minutes.", "Of these, the runs added for the analysis of the Fermi level (methods run: r²SCAN) used 73 vCPU-minutes.", "A calculation may also rest on runs that weren't added for it."]}}